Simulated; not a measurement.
{"formula": "Rh2InTe", "space_group": "P2_1/c", "property": "Bader charges", "method": {"name": "r²SCAN, with Bader's analysis of the density", "program": "our DFT code", "known_error": "In our tests on over 100 crystals, our DFT code's and VASP's mean charges of an element differed by 0.01 e in the median, and by about 0.3 e at most, in perchlorates, where our DFT code's match a calculation with all the electrons."}, "notes": ["Sites are numbered by element in the order of the structure's list, and are given only where an element's atoms differ by 0.05 e or more.", "A Bader charge is not an oxidation state: in a salt it's usually smaller, and in an alloy it also counts how the atoms share the space.", "Our own script averages the atoms' charges, and gives any maximum of the density on a bond between two like atoms of a non-metal or metalloid to those atoms.", "Electrons between the atoms, as in an electride, count as an atom's unless the density has a maximum there.", "The values leave out spin–orbit coupling."], "structure": {"cell": {"a": 7.933, "b": 6.531, "c": 5.833, "beta": 90.16}, "sites": [["Rh", "4e", 0.1063, 0.2084, 0.0086], ["Rh", "4e", 0.3595, 0.704, 0.4934], ["In", "4e", 0.382, 0.1029, 0.2939], ["Te", "4e", 0.1367, 0.5762, 0.1995]], "relaxed_in": "r²SCAN", "starting_structure": "a calculated one from the Alexandria database"}, "values": {"mean_charges_e": {"Rh": -0.44, "In": 0.63, "Te": 0.25}, "charges_of_unlike_sites_e": {"Rh1": -0.35, "Rh2": -0.53}, "mean_basin_volumes_Å3": {"Rh": 18.4, "In": 18.1, "Te": 20.7}}, "ground_state": {"method": "r²SCAN", "program": "our DFT code", "energy_above_hull_meV_per_atom": 43, "magnetic_order": "none"}, "run_times": {"this_property": ["Our DFT code, r²SCAN single point with Bader charges (16 atoms, 280 k-points): 30 s on 16 vCPUs (AMD EPYC)."]}}